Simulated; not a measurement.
{"series": "added I (1/3 for each (1×1) cell), on bare bcc (110) faces of the class: metal", "what_changes": "the material, and with it the slab's cell and thickness", "about": "These values are gathered from the members' own records, and the series may have further members that aren't given here. A pair of members is compared in the methods that have both. The methods disagree on it if two put it in opposite orders, each by more than any stated margin, and it's otherwise too close to tell if one is within that margin. Signs are counted likewise. A percentage is null where the mean size is within the margin. Agreement between methods doesn't show that they're right.", "quantities": [{"quantity": "the mean energy of 1/2 I₂(g) → I(surface), in eV", "methods_and_checks": ["r²SCAN+rVV10, on the lowest structures that a search on learned potentials and DFT's relaxations found. A mean or a change counts from the starting surface. RPBE and rev-vdW-DF2 are single points on the r²SCAN+rVV10 structures and lattice, and of those only rev-vdW-DF2 has dispersion. The cell keeps the untreated lattice, so a modified layer can be strained. Energies have no zero-point, thermal or spin–orbit terms, and none is a barrier. Against measurements, r²SCAN+rVV10 overbound atoms on metals by a mean 12% of their bonds (28% for halogens), where RPBE erred by 5%, and its shifts of levels were off by 38%. Both missed our marks."], "members": [{"member": "bare Nb(110), at 4.3 per nm²", "note": "The added atoms lie on the surface, and break none of its back bonds.", "r²SCAN+rVV10": -3.2, "RPBE": -2.35, "rev-vdW-DF2": -2.87}, {"member": "bare W(110), at 4.7 per nm²", "note": "The added atoms lie on the surface, and break none of its back bonds.", "r²SCAN+rVV10": -2.72, "RPBE": -1.9, "rev-vdW-DF2": -2.48}], "agreement": {"margin": 0.03, "all methods": {"on_each_member's_sign": {"agree": 2, "disagree": 0}, "on_each_pair's_order": {"agree": 1, "disagree": 0}}, "RPBE against r²SCAN+rVV10": {"on_each_member's_sign": {"agree": 2, "disagree": 0}, "on_each_pair's_order": {"agree": 1, "disagree": 0}, "mean_difference": 0.835, "mean_absolute_difference_as_percent_of_the_mean_size": 28.2, "mean_absolute_difference_in_changes_between_members_as_percent_of_their_mean_size": 6.2}, "rev-vdW-DF2 against r²SCAN+rVV10": {"on_each_member's_sign": {"agree": 2, "disagree": 0}, "on_each_pair's_order": {"agree": 1, "disagree": 0}, "mean_difference": 0.285, "mean_absolute_difference_as_percent_of_the_mean_size": 9.6, "mean_absolute_difference_in_changes_between_members_as_percent_of_their_mean_size": 18.7}}}, {"quantity": "the change of the work function, in eV", "methods_and_checks": ["r²SCAN+rVV10, on the lowest structures that a search on learned potentials and DFT's relaxations found. A mean or a change counts from the starting surface. RPBE and rev-vdW-DF2 are single points on the r²SCAN+rVV10 structures and lattice, and of those only rev-vdW-DF2 has dispersion. The cell keeps the untreated lattice, so a modified layer can be strained. Energies have no zero-point, thermal or spin–orbit terms, and none is a barrier. Against measurements, r²SCAN+rVV10 overbound atoms on metals by a mean 12% of their bonds (28% for halogens), where RPBE erred by 5%, and its shifts of levels were off by 38%. Both missed our marks."], "members": [{"member": "bare Nb(110), at 4.3 per nm²", "r²SCAN+rVV10": -0.89, "RPBE": -0.77, "rev-vdW-DF2": -0.81}, {"member": "bare W(110), at 4.7 per nm²", "r²SCAN+rVV10": -0.89, "RPBE": -0.82, "rev-vdW-DF2": -0.88}], "agreement": {"margin": 0.03, "all methods": {"on_each_member's_sign": {"agree": 2, "disagree": 0}, "on_each_pair's_order": {"agree": 0, "disagree": 0, "too_close_to_tell": 1}}, "RPBE against r²SCAN+rVV10": {"on_each_member's_sign": {"agree": 2, "disagree": 0}, "on_each_pair's_order": {"agree": 0, "disagree": 0, "too_close_to_tell": 1}, "mean_difference": 0.095, "mean_absolute_difference_as_percent_of_the_mean_size": 10.7, "mean_absolute_difference_in_changes_between_members_as_percent_of_their_mean_size": null}, "rev-vdW-DF2 against r²SCAN+rVV10": {"on_each_member's_sign": {"agree": 2, "disagree": 0}, "on_each_pair's_order": {"agree": 0, "disagree": 0, "too_close_to_tell": 1}, "mean_difference": 0.045, "mean_absolute_difference_as_percent_of_the_mean_size": 5.1, "mean_absolute_difference_in_changes_between_members_as_percent_of_their_mean_size": null}}}]}